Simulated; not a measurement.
{"formula": "C22H16CoN14S2", "space_group": "P-1", "property": "orbital make-up of the electronic states", "method": {"name": "r²SCAN+rVV10, with Löwdin's projections of the states", "program": "our DFT code", "known_error": "In our tests on 61 crystals, our DFT code and VASP agreed within 0.05 eV on a centre and 1 point on a share nine times in ten, but another choice of orbitals often changes a share by 10 to 60% of itself, and typically moves a centre by 0.1 eV, or by 0.3 for an early metal's d and 0.7 for a metal's p."}, "notes": ["Our DFT code projects the states on free atoms' orbitals, made orthogonal by Löwdin's method, and our own script averages over energy, so counts and shares are approximate.", "A shell's centre is the mean energy of the middle 80% of its filled states, over all its element's atoms, and its marks are the means around their 10% and 90% points. Its count includes its share of the bonds, so a formally empty shell has one too.", "Energies are from the valence-band top, and states are counted down to −12 eV. A shell may have gaps between its marks, so its centre is a mean and needn't be a level. Weight in a distant band can pull a mark far out, and the centre too.", "The shares of the highest filled and the lowest empty state are means over any states that are degenerate with them. Those within 0.3 eV can differ, since a flatter band nearby can outweigh that state.", "The rest of the states lies in shells that aren't named, such as most elements' outer s, or in no orbital, as between the atoms. Most metals' empty p shells aren't projected on, so their neighbours' counts and shares take in part of that weight.", "The remaining notes are on the crystal's structure and ground state.", "Without a U, the gap in r²SCAN+rVV10 of a compound with moments on an open d shell can be several times too narrow.", "r²SCAN+rVV10 can choose the wrong magnetic order, or give one to a crystal that really has none."], "caution": "Some of these results are doubtful; see the notes after them.", "values": {"filled_shells": {"Co 3d": {"electrons_per_atom": 7.2, "centre_eV": -1.96, "lower_mark_eV": -5.3, "upper_mark_eV": -0.1}, "C 2p": {"electrons_per_atom": 2.4, "centre_eV": -5.99, "lower_mark_eV": -9.9, "upper_mark_eV": -2.4}, "N 2p": {"electrons_per_atom": 3.1, "centre_eV": -5.19, "lower_mark_eV": -9.2, "upper_mark_eV": -2.2}, "H 1s": {"electrons_per_atom": 0.6, "centre_eV": -7.68, "lower_mark_eV": -11.0, "upper_mark_eV": -5.1}, "S 3p": {"electrons_per_atom": 4.4, "centre_eV": -2.44, "lower_mark_eV": -6.3, "upper_mark_eV": -0.9}}, "shares_within_0.3_eV_of_the_valence_band_top_percent": {"Co 3d": 79, "S 3p": 10, "N 2p": 5, "C 2p": 5, "the rest": 1}, "shares_within_0.3_eV_of_the_conduction_band_bottom_percent": {"Co 3d": 80, "C 2p": 12, "S 3p": 3, "N 2p": 3, "the rest": 2}, "shares_of_the_highest_filled_state_percent": {"Co 3d": 73, "S 3p": 16, "N 2p": 6, "C 2p": 5, "the rest": 1}, "shares_of_the_lowest_empty_state_percent": {"Co 3d": 79, "C 2p": 12, "N 2p": 4, "S 3p": 2, "the rest": 2}, "other_spins_edge_below_the_valence_band_top_eV": 0.62, "other_spins_edge_above_the_conduction_band_bottom_eV": 0.73, "top_and_bottom_have_opposite_spins": false}, "structure": {"cell": {"a": 6.929, "b": 9.441, "c": 9.761, "alpha": 90.39, "beta": 76.61, "gamma": 67.24}, "sites": [["Co", "1a", 0, 0, 0], ["C", "2i", 0.1004, 0.2203, 0.7786], ["C", "2i", 0.1223, 0.5882, 0.6772], ["C", "2i", 0.1661, 0.6679, 0.5631], ["C", "2i", 0.1953, 0.3649, 0.897], ["C", "2i", 0.1842, 0.4294, 0.6527], ["C", "2i", 0.2094, 0.9897, 0.2621], ["C", "2i", 0.2724, 0.5912, 0.4284], ["C", "2i", 0.2808, 0.3508, 0.5178], ["C", "2i", 0.3266, 0.4332, 0.4069], ["C", "2i", 0.3975, 0.7924, 0.7609], ["C", "2i", 0.4553, 0.4162, 0.1454], ["N", "2i", 0.102, 0.1727, 0.9046], ["N", "2i", 0.1132, 0.0093, 0.1746], ["N", "2i", 0.1637, 0.2639, 0.9798], ["N", "2i", 0.155, 0.3443, 0.7696], ["N", "2i", 0.2981, 0.8146, 0.8956], ["N", "2i", 0.3919, 0.6826, 0.9558], ["N", "2i", 0.4447, 0.3531, 0.2709], ["H", "2i", 0.0384, 0.6493, 0.7824], ["H", "2i", 0.0602, 0.1713, 0.6946], ["H", "2i", 0.1198, 0.7913, 0.5789], ["H", "2i", 0.2473, 0.4536, 0.9218], ["H", "2i", 0.3173, 0.6543, 0.3431], ["H", "2i", 0.3217, 0.2281, 0.4996], ["H", "2i", 0.3592, 0.8741, 0.6846], ["H", "2i", 0.3532, 0.5328, 0.1324], ["S", "2i", 0.3362, 0.9631, 0.387]], "relaxed_in": "r²SCAN+rVV10", "starting_structure": "a measured one from the Crystallography Open Database"}, "ground_state": {"method": "r²SCAN+rVV10", "program": "our DFT code", "energy_above_hull_meV_per_atom": 266, "magnetic_order": "ferromagnetic", "kind_of_order_is_decided_in_this_method": false}, "notes_on_the_results": {"notes": ["What a shell has below the lowest energy that is counted, as in the 2s bands of N, O and F, is left out, so its count can be short. That limit may run through a band here, so the marks and centres of H 1s may depend on it.", "The remaining notes are on the crystal's structure and ground state.", "Its volume ends 5% smaller than in the measured structure from which it began. The calculation leaves out thermal and zero-point expansion.", "The magnetic order is undecided, since the lowest states are too close to rank with confidence.", "The gap depends on the order: in r²SCAN+rVV10 and on the same k-points, another state, with opposed spins and no net moment, has a gap that is 0.05 eV wider."]}, "run_times": {"this_property": ["Our DFT code, r²SCAN+rVV10 single point with density of states (55 atoms, 36 k-points, 378-point k-mesh for the density of states, spin-polarised): 17 min on 16 vCPUs (AMD EPYC)."]}}